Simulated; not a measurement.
{"formula": "La2SeS", "space_group": "Pmmn", "property": "Bader charges", "method": {"name": "r²SCAN+rVV10, with Bader's analysis of the density", "program": "our DFT code", "known_error": "In our tests on over 100 crystals, our DFT code's and VASP's mean charges of an element differed by 0.01 e in the median, and by about 0.3 e at most, in perchlorates, where our DFT code's match a calculation with all the electrons."}, "notes": ["A Bader charge is not an oxidation state: in a salt it's usually smaller, and in an alloy it also counts how the atoms share the space.", "Our own script averages the atoms' charges, and gives any maximum of the density on a bond between two like atoms of a non-metal or metalloid to those atoms.", "Electrons between the atoms, as in an electride, count as an atom's unless the density has a maximum there."], "values": {"mean_charges_e": {"La": 1.55, "Se": -1.51, "S": -1.6}, "mean_basin_volumes_Å3": {"La": 23.0, "Se": 32.1, "S": 28.5}}, "structure": {"origin_choice": 2, "cell": {"a": 4.211, "b": 5.979, "c": 8.473}, "sites": [["La", "2a", 0.25, 0.25, 0.1149], ["La", "2a", 0.25, 0.25, 0.6366], ["Se", "2b", 0.25, 0.75, 0.6244], ["S", "2b", 0.25, 0.75, 0.1242]], "relaxed_in": "r²SCAN+rVV10", "starting_structure": "a calculated one from the Alexandria database"}, "ground_state": {"method": "r²SCAN+rVV10", "program": "our DFT code", "energy_above_hull_meV_per_atom": 9, "magnetic_order": "none"}, "notes_on_the_results": {"notes": ["The remaining notes are on the crystal's structure and ground state.", "The crystal lies 9 meV per atom above another structure of this formula, one from Alexandria in space group R-3m."]}, "run_times": {"this_property": ["Our DFT code, r²SCAN+rVV10 single point with Bader charges (8 atoms, 420 k-points): 12 s on 16 vCPUs (AMD EPYC)."]}}